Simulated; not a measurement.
{"formula": "K2ScSi4O10F", "space_group": "I4/m", "property": "Seebeck coefficient against doping and temperature", "of": {"carriers": "electrons"}, "method": {"name": "Boltzmann equation at a constant relaxation time, on HSE06's bands with spin–orbit coupling, as our own script fitted them to its levels and r²SCAN's", "program": "The DFT code and BoltzTraP2 26.3.1", "known_error": "In our only tests with gaps over 1 eV in r²SCAN, on three oxides and TiCoSb, whose gaps reach 2.2 eV, it fell short of all 14 measured coefficients, typically by a third."}, "notes": ["BoltzTraP2 interpolated the bands from 91 k-points that symmetry leaves distinct, and misses further points near the edges by about 2 meV.", "Each mass is that of one parabolic band with as many electrons and the same conductivity or Seebeck coefficient.", "The values without an axis are for grains of all orientations side by side.", "While one sign of carrier conducts, the coefficient depends on how the relaxation time changes with energy, and not on its length. The second set of values has scattering in proportion to the density of states, which in doped crystals missed measurements by more, nearly always falling short, and sometimes had the wrong sign.", "Doping only moves the Fermi level in the static crystal's bands, which is crude at 10²¹ per cm³. Phonon drag and polarons are left out, and whether the crystal can be so doped or so heated isn't calculated.", "The remaining notes are on the crystal's structure and ground state.", "The gap in r²SCAN is typically 20 to 30% too narrow, by our tests."], "caution": "Some of these results are doubtful; see the notes after them.", "structure": {"cell": {"a": 11.221, "c": 8.169}, "sites": [["K", "8h", 0.1832, 0.1819, 0], ["Sc", "4e", 0, 0, 0.2551], ["Si", "16i", 0.0112, 0.6863, 0.3084], ["O", "8h", 0.183, 0.4466, 0], ["O", "16i", 0.0014, 0.1842, 0.2348], ["O", "16i", 0.1138, 0.6149, 0.2048], ["F", "2a", 0, 0, 0], ["F", "2b", 0, 0, 0.5]], "relaxed_in": "r²SCAN", "starting_structure": "a measured one from the Crystallography Open Database"}, "values": {"net_doping_per_cm3": [1e+18, 1e+19, 1e+20, 1e+21], "seebeck_coefficient_microvolt_per_K": {"300 K": [-412, -220, -74, null], "600 K": [-510, -315, -149, null], "900 K": [-573, -376, -194, null]}, "seebeck_coefficient_with_scattering_by_density_of_states_microvolt_per_K": {"300 K": [-363, -177, -40, null], "600 K": [-460, -266, -120, null], "900 K": [-532, -338, -174, null]}, "seebeck_coefficient_by_axis_microvolt_per_K": {"a": {"300 K": [-412, -220, -76, null], "600 K": [-511, -316, -150, null], "900 K": [-573, -376, -193, null]}, "c": {"300 K": [-413, -221, -70, null], "600 K": [-507, -312, -146, null], "900 K": [-572, -376, -196, null]}}, "conductivity_over_relaxation_time_1e18_per_ohm_m_s": {"300 K": [0.052, 0.52, 4.7, null], "600 K": [0.05, 0.5, 4.9, null], "900 K": [0.052, 0.52, 5.3, null]}, "conductivity_over_relaxation_time_by_axis_1e18_per_ohm_m_s": {"a": {"300 K": [0.053, 0.52, 4.8, null], "600 K": [0.051, 0.51, 5.1, null], "900 K": [0.053, 0.53, 5.5, null]}, "c": {"300 K": [0.05, 0.5, 4.5, null], "600 K": [0.048, 0.48, 4.6, null], "900 K": [0.049, 0.49, 5.0, null]}}, "fermi_level_above_the_conduction_band_bottom_eV": {"300 K": [-0.06, 0.01, 0.14, null], "600 K": [-0.17, -0.05, 0.12, null], "900 K": [-0.31, -0.12, 0.1, null]}, "conductivity_mass_in_electron_masses": {"300 K": [0.54, 0.55, 0.6, null], "600 K": [0.56, 0.56, 0.57, null], "900 K": [0.55, 0.54, 0.53, null]}, "seebeck_mass_in_electron_masses": {"300 K": [0.53, 0.53, 0.55, null], "600 K": [0.57, 0.57, 0.65, null], "900 K": [0.62, 0.62, 0.65, null]}, "highest_power_factor_over_relaxation_time_1e10_W_per_m_K2_s": {"300 K": 5.0, "600 K": 14, "900 K": 24}, "doping_at_that_power_factor_per_cm3": {"300 K": 3e+20, "600 K": 3e+20, "900 K": 2e+20}, "seebeck_coefficient_at_that_power_factor_microvolt_per_K": {"300 K": -58, "600 K": -99, "900 K": -132}, "with_a_coefficient_of_at_least_100_microvolt_per_K": {"highest_power_factor_over_relaxation_time_1e10_W_per_m_K2_s": {"300 K": 2.9, "600 K": 14}, "doping_at_that_power_factor_per_cm3": {"300 K": 3e+19, "600 K": 3e+20}, "seebeck_coefficient_at_that_power_factor_microvolt_per_K": {"300 K": -142, "600 K": -101}}, "gap_of_these_bands_eV": 6.56}, "ground_state": {"method": "r²SCAN", "program": "dft", "energy_above_hull_meV_per_atom": 0, "magnetic_order": "none"}, "notes_on_the_results": {"notes": ["The bands are r²SCAN's, corrected by a fit to HSE06's own levels at 46 k-points. Near the edges the fit misses a point that is left out of it by about 19 meV, on average.", "The bands have a gap of 6.56 eV, against a gap of 5.42 eV in r²SCAN with spin–orbit coupling.", "Within 0.3 eV of their bottom, the conduction bands have minima at Γ (one valley). Near the conduction band's bottom the fit misses one of HSE06's own levels by 34 meV, so a valley there may be only the fit's, and the electrons' masses and coefficients may be well off.", "A null Seebeck coefficient at one doping is where the Fermi level would lie over 0.5 eV beyond the gap, which wasn't calculated.", "The highest power factor is sought among the dopings of 10¹⁷ to 10²¹ per cm³ that give the coefficient the carriers' own sign, and leave the Fermi level within 0.5 eV of the gap. At 300 and 600 K its coefficient is under 100 μV/K in size, so the carriers' own conduction of heat would leave a poor thermoelectric."]}, "run_times": {"this_property": ["r²SCAN+SOC single point with band energies, 6 runs (36 atoms, 3×3×3 k-mesh): from 21 s (bands at 4 k-points) to 86 s (bands at 38 k-points) on 16 vCPUs, summing to 5.0 min.", "Gaussian-process model of a hybrid's correction to the bands, 4 runs: 1 to 2 s each on 4 vCPUs (AMD EPYC), summing to 7 s.", "HSE06+SOC single point with band energies, 6 runs (36 atoms, 2×2×2 k-mesh, light settings): from 95 s (bands at 6 k-points) to 3.1 min (bands at 9 k-points) on 32 vCPUs (Intel Xeon), summing to 13 min.", "BoltzTraP2, band interpolation and Boltzmann transport (36 atoms, 19 bands, 91 irreducible k-points): 4 s on 4 vCPUs (AMD EPYC).", "BoltzTraP2, band interpolation and search for valleys (36 atoms, 19 bands, 91 irreducible k-points): 2 s on 4 vCPUs (AMD EPYC).", "Together these used 8.4 vCPU-hours."]}}